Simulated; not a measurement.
{"formula": "Ba3Sn2O7", "space_group": "Cmmm", "property": "effective masses", "method": {"name": "r²SCAN+rVV10 without spin–orbit coupling or phonons, as the bare bands' conductivity masses, averaged over each edge's carriers at 300 K", "program": "The DFT code and BoltzTraP2 26.3.1", "known_error": "In our tests against HSE06 with spin–orbit coupling, r²SCAN's mean masses were 8% off for the electrons of 12 semiconductors and 13% off for the holes of nine, which were mostly too light."}, "notes": ["A carrier's mass is the harmonic mean over directions.", "The distance to the next band is the least at one k-point, among the states within 0.1 eV of the edge.", "Coordinates of k are in the reciprocal axes of the conventional cell.", "The remaining notes are on the crystal's structure and ground state.", "The gap in r²SCAN+rVV10 is typically 20 to 30% too narrow, by our tests."], "caution": "The crystal's structure or ground state is in some doubt; see the notes after the results.", "structure": {"cell": {"a": 4.158, "b": 21.885, "c": 4.052}, "sites": [["Ba", "2a", 0, 0, 0], ["Ba", "4i", 0, 0.1825, 0], ["Sn", "4j", 0, 0.4049, 0.5], ["O", "2c", 0.5, 0, 0.5], ["O", "4i", 0, 0.4058, 0], ["O", "4j", 0, 0.0937, 0.5], ["O", "4j", 0, 0.3114, 0.5]], "relaxed_in": "r²SCAN+rVV10", "starting_structure": "a calculated one from the Alexandria database"}, "values": {"electron_mass_mₑ": 0.34, "electron_masses_by_direction_mₑ": {"along a": 0.32, "along c": 0.34, "along b": 0.38}, "electron_density_of_states_mass_mₑ": 0.34, "effective_density_of_conduction_states_at_300_K_per_cm3": 4.9e+18, "conduction_bottom_at": "Γ", "distance_to_the_next_conduction_band_eV": 1.7, "hole_mass_mₑ": 2.6, "hole_masses_by_direction_mₑ": {"along a": 1.6, "along b": 3.4, "along c": 5.1}, "hole_density_of_states_mass_mₑ": 3.5, "effective_density_of_valence_states_at_300_K_per_cm3": 1.6e+20, "valence_top_at": "zone-boundary point k = (0.5, 0.5, 0.5)", "distance_to_the_next_valence_band_eV": 0.04}, "ground_state": {"method": "r²SCAN+rVV10", "program": "dft", "energy_above_hull_meV_per_atom": 81, "magnetic_order": "none"}, "notes_on_the_results": {"notes": ["The remaining notes are on the crystal's structure and ground state.", "The crystal lies 81 meV per atom above another structure of this formula, one from the Materials Project in space group I4/mmm."]}, "run_times": {"this_property": ["r²SCAN+rVV10 single point with band energies, 6 runs (12 atoms, 60 k-points): from 5 s (bands at 68 k-points) to 16 s (bands at 282 k-points) on 16 vCPUs (AMD EPYC), summing to 70 s.", "BoltzTraP2, band interpolation and Boltzmann transport (12 atoms, 7 bands, 605 irreducible k-points): 37 s on 4 vCPUs (Intel Xeon).", "Together these used 21 vCPU-minutes."]}}